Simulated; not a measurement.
{"formula": "Bi4Te5S", "space_group": "Cm", "property": "phonon spectrum", "method": {"name": "harmonic phonons by finite displacements in r²SCAN+rVV10", "program": "The DFT code for the forces and phonopy 4.13 for the interpolation, with our own scripts for the force constants and sums", "known_error": "In our tests of r²SCAN on insulators without moments, the highest optical frequency at Γ, without any longitudinal shift, was typically 1.3% from the measured one (91 crystals) and the entropy at 298 K 1.2% (62), with nine in ten within about 6 and 4%, but one soft polar mode was 30% too low."}, "notes": ["The force constants are from frozen waves at 6 distinct wavevectors, on a superlattice that is at least 8 Å across.", "The LO–TO splitting is from Born charges and ε∞ found by perturbation theory with r²SCAN.", "The optical frequencies at Γ are without the shift of the longitudinal modes.", "The sums over the modes are given whether or not the crystal survives to each temperature, and leave out anharmonicity and thermal expansion.", "An instability between the calculated wavevectors could be missed, as could a weak one to a uniform strain.", "The Debye temperature is that of a Debye spectrum with the same mean frequency, and can lie far from the usual one, which rests on the sound waves.", "The dispersion's lines are in the reciprocal axes of the conventional cell, and run from Γ up to the wave that doubles the primitive cell. A point with * is interpolated, which is least sure for the lowest branches, and can make a real mode imaginary. At ζ = 0 the longitudinal modes have their shift for that direction. On a superlattice under 10 Å across, a low mode with * can be off by half or more, as one was in our test of HfVGe. Here the interpolation may well make the lowest modes too soft.", "Wavevectors q are in the reciprocal axes of the conventional cell.", "The vibrations are calculated without spin–orbit coupling, which can shift them with such heavy atoms.", "The remaining notes are on the crystal's structure and ground state.", "Without spin–orbit coupling, the gap in r²SCAN+rVV10 of a compound of Pb, Bi or Po can be far wider than the real one, as it is in PbTe and Bi₂Te₃.", "With spin–orbit coupling a gap in r²SCAN+rVV10 is usually too narrow, so it needn't be nearer the real one than the gap without."], "caution": "Some of these results are doubtful; see the notes after them.", "values": {"has_imaginary_modes": false, "highest_frequency_cm-1": 218, "optical_frequencies_at_gamma_cm-1": [32, 34, 39, 39, 51, 55, 59, 64, 64, 64, 78, 78, 87, 100, 103, 104, 104, 109, 111, 111, 114, 126, 136, 147, 161, 194, 208], "highest_longitudinal_frequency_at_gamma_cm-1": 218, "frequencies_at_zone_boundary_cm-1": {"q = (1, 0, 0)": [15, 15, 22, 34, 35, 37, 38, 50, 53, 58, 60, 68, 74, 80, 85, 87, 100, 102, 105, 107, 108, 109, 111, 121, 131, 138, 151, 161, 194, 209], "q = (1, 0, 1/2)": [27, 27, 28, 31, 39, 40, 41, 47, 60, 63, 65, 65, 67, 71, 77, 79, 96, 98, 102, 105, 109, 115, 120, 121, 128, 134, 138, 159, 199, 215], "q = (0, 0, 1/2)": [27, 32, 33, 36, 40, 41, 44, 44, 53, 59, 59, 64, 68, 75, 83, 87, 99, 101, 103, 104, 107, 116, 119, 123, 132, 135, 138, 159, 201, 214], "q = (1/2, 1/2, 1/2)": [31, 34, 37, 39, 50, 52, 54, 55, 56, 60, 72, 74, 80, 82, 84, 92, 97, 100, 102, 105, 106, 109, 112, 112, 121, 131, 133, 171, 175, 206], "q = (1/2, 1/2, 0)": [34, 38, 42, 44, 54, 55, 56, 56, 60, 63, 67, 70, 76, 79, 82, 92, 97, 97, 107, 108, 110, 111, 114, 115, 120, 122, 124, 174, 175, 205]}, "dispersion_cm-1": {"(ζ, 0, 0)": {"ζ = 0": [0, 0, 0, 32, 33, 39, 39, 51, 55, 59, 64, 64, 65, 78, 78, 87, 100, 103, 104, 104, 109, 111, 111, 120, 130, 138, 150, 161, 194, 210], "ζ = 1/2*": [11, 11, 15, 33, 34, 38, 38, 51, 54, 59, 62, 66, 69, 79, 82, 86, 101, 102, 105, 105, 108, 110, 111, 121, 130, 138, 150, 161, 194, 209], "ζ = 1": [15, 15, 22, 34, 35, 37, 38, 50, 53, 58, 60, 68, 74, 80, 85, 87, 100, 102, 105, 107, 108, 109, 111, 121, 131, 138, 151, 161, 194, 209]}, "(0, ζ, 0)": {"ζ = 0": [0, 0, 0, 32, 37, 39, 39, 53, 55, 59, 64, 65, 74, 78, 87, 100, 102, 103, 104, 109, 109, 111, 114, 120, 126, 136, 147, 182, 193, 208], "ζ = 1/2*": [34, 38, 42, 44, 53, 55, 55, 57, 60, 63, 67, 70, 76, 79, 82, 92, 96, 98, 107, 108, 110, 111, 114, 115, 120, 122, 124, 174, 175, 205], "ζ = 1": [15, 15, 22, 34, 35, 37, 38, 50, 53, 58, 60, 68, 74, 80, 85, 87, 100, 102, 105, 107, 108, 109, 111, 121, 131, 138, 151, 161, 194, 209]}, "(0, 0, ζ)": {"ζ = 0": [0, 0, 0, 32, 33, 39, 39, 51, 55, 59, 64, 64, 76, 78, 87, 100, 103, 103, 104, 107, 111, 111, 114, 122, 127, 137, 147, 161, 201, 217], "ζ = 1/4*": [12, 18, 25, 33, 35, 39, 47, 48, 51, 57, 62, 66, 75, 82, 88, 93, 95, 102, 103, 105, 109, 112, 117, 123, 129, 137, 142, 160, 201, 216], "ζ = 1/2": [27, 32, 33, 36, 40, 41, 44, 44, 53, 59, 59, 64, 68, 75, 83, 87, 99, 101, 103, 104, 107, 116, 119, 123, 132, 135, 138, 159, 201, 214]}}, "density_of_states": {"bin_width_cm-1": 20, "percent_of_modes": [1, 12, 18, 11, 17, 20, 10, 1, 4, 2, 3]}, "mean_frequency_cm-1": 91, "mean_frequency_by_element_cm-1": {"Bi": 69, "Te": 92, "S": 176}, "debye_temperature_of_the_mean_frequency_K": 174, "widest_gap_cm-1": 8, "branch_groups": [{"branches": 27, "range_cm-1": [0, 151], "kinetic_energy_percent": {"Te": 55, "Bi": 44}}, {"branches": 3, "range_cm-1": [159, 218], "kinetic_energy_percent": {"S": 89}}], "zero_point_energy_meV_per_atom": 16.9, "vibrational_free_energy_meV_per_atom": {"50 K": 15, "100 K": 6, "200 K": -28, "298 K": -73, "600 K": -257, "1000 K": -560}, "vibrational_entropy_J_per_K_mol_atoms": {"50 K": 10.8, "100 K": 23.6, "200 K": 39.4, "298 K": 49.1, "600 K": 66.4, "1000 K": 79.1}, "isochoric_heat_capacity_J_per_K_mol_atoms": {"50 K": 14.9, "100 K": 21.3, "200 K": 23.9, "298 K": 24.5, "600 K": 24.8, "1000 K": 24.9}, "isochoric_specific_heat_at_298_K_J_per_g_K": 0.162, "mean_on_site_force_constant_N_per_m": {"Bi": 74, "Te": 69, "S": 61}, "rms_displacement_along_one_axis_at_298_K_Å": null, "rms_displacement_along_one_axis_at_0_K_Å": null, "rms_displacement_by_axis_at_298_K_Å": null}, "structure": {"cell": {"a": 20.866, "b": 4.335, "c": 7.49, "beta": 97.09}, "sites": [["Bi", "2a", 0, 0, 0], ["Bi", "2a", 0.2017, 0, 0.4103], ["Bi", "2a", 0.4974, 0, 0.5204], ["Bi", "2a", 0.6968, 0, 0.9108], ["Te", "2a", 0.0997, 0, 0.7068], ["Te", "2a", 0.2827, 0, 0.0997], ["Te", "2a", 0.5962, 0, 0.21], ["Te", "2a", 0.7838, 0, 0.6107], ["Te", "2a", 0.9161, 0, 0.3146], ["S", "2a", 0.4359, 0, 0.8204]], "relaxed_in": "r²SCAN+rVV10", "starting_structure": "a calculated one, made by putting other elements into a structure from the Materials Project or the Crystallography Open Database and relaxing it with the learned potential PET-OMat"}, "ground_state": {"method": "r²SCAN+rVV10", "program": "dft", "energy_above_hull_meV_per_atom": 28, "magnetic_order": "none"}, "notes_on_the_results": {"notes": ["No mode is imaginary at the wavevectors that were calculated. Between them the interpolation dips to 7i cm⁻¹ in a few modes, which is probably its own error.", "The zone's boundary is listed only where a wave doubles the cell. The softest mode there has 69% of its kinetic energy on Bi and 30% on Te, and moves the atoms mostly along b. Bi moves furthest.", "The displacements are unsettled and may be far off, and the sums at 50 to 200 K are less sure than the rest, since they rest on the longest waves, which the interpolation makes too soft."]}, "run_times": {"this_property": ["r²SCAN+rVV10 single point, 168 runs: from 15 s (10 atoms, 160 k-points) to 94 s (20 atoms, 80 k-points) on 16 vCPUs, summing to 2.2 h.", "r²SCAN DFPT permittivity and Born charges with their ground state (10 atoms, 135 k-points, further k-points of its own for the field's response): 10 min on 4 vCPUs (Intel Xeon 6975P-C).", "phonopy, phonon spectrum and thermal properties from given force constants (10 atoms): 3 s on 4 vCPUs (AMD EPYC).", "phonopy, phonon density of states from given force constants (10 atoms): 2 s on 4 vCPUs (AMD EPYC).", "phonopy, phonon dispersion from given force constants (10 atoms): 1 s on 4 vCPUs (AMD EPYC).", "Together these used 36 vCPU-hours."]}}